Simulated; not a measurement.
{"material": "amorphous Al₇₄Sr₂₆ oxide", "nominal_atomic_percent": {"Al": 31.22, "O": 57.81, "Sr": 10.97}, "how_its_cells_were_made": "The learned potential PET-MAD-S 1.6 cooled 6 melts of about 100 atoms (starting temperature 3400 to 4000 K) at 75 to 89 K/ps, with its pressure corrected to DFT's, to 45% of their starting temperature, and then to 300 K in a few ps. VASP, in r²SCAN+rVV10 without spin, then relaxed each glass's atoms and volume at 0 K. Springs kept the hot anions from pairing. So fast a quench leaves more disorder than a real glass has, and the composition may really crystallise or unmix.", "cell": "Number 4 of 6. One cell's values scatter about the glass's.", "atoms_in_the_cell": {"Al": 32, "O": 59, "Sr": 11}, "structure": {"method": "A learned potential's quench, last relaxed in r²SCAN+rVV10 by our DFT code.", "cubic_cell_side_angstrom": 11.093, "positions_angstrom": {"Al": [[2.02, 2.65, 6.95], [4.68, 6.41, 5.74], [4.64, 7.98, 3.17], [4.97, 10.92, 2.77], [5.04, 3.25, 5.94], [2.19, 10.03, 2.95], [10.49, 1.85, 0.47], [11.09, 3.48, 3.42], [0.49, 0.74, 5.18], [10.47, 4.93, 9.26], [8.9, 0.26, 6.17], [9.38, 7.56, 7.79], [6.77, 7.36, 9.76], [3.05, 4.32, 4.37], [10.03, 3.15, 6.87], [9.76, 6.56, 3.61], [4.4, 6.69, 8.78], [5.31, 9.75, 9.48], [8.47, 10.11, 8.87], [6.33, 0.78, 7.95], [8.65, 2.09, 9.54], [4.4, 4.99, 1.62], [2.11, 5.63, 10.54], [1.11, 8.71, 0.21], [1.76, 2.74, 9.93], [10.33, 9.77, 1.72], [10.82, 8.77, 5.59], [3.24, 0.01, 0.09], [9.45, 7.25, 0.31], [8.38, 4.53, 4.41], [6.06, 1.05, 5.04], [5.96, 3.0, 2.74]], "O": [[5.73, 2.66, 4.46], [11.03, 7.56, 4.3], [9.87, 6.73, 1.91], [8.68, 3.86, 5.98], [5.02, 10.7, 8.07], [4.9, 10.71, 10.85], [1.57, 4.17, 3.53], [0.97, 9.24, 1.96], [3.15, 5.92, 4.97], [9.81, 9.07, 8.58], [6.0, 1.2, 2.31], [7.06, 9.44, 9.63], [3.27, 3.2, 5.74], [9.62, 5.77, 10.49], [1.16, 8.8, 6.58], [5.84, 4.01, 1.2], [10.42, 0.34, 1.33], [9.27, 8.16, 6.15], [4.26, 6.62, 2.15], [1.55, 7.05, 0.27], [4.15, 3.87, 3.02], [11.09, 2.89, 1.77], [10.32, 10.53, 5.39], [1.56, 0.99, 6.58], [5.64, 9.31, 2.53], [0.36, 1.76, 10.1], [7.72, 10.84, 7.41], [7.69, 0.44, 4.91], [10.45, 6.15, 7.97], [8.89, 2.56, 0.13], [5.77, 5.7, 9.41], [6.92, 2.07, 9.03], [0.94, 4.39, 9.99], [7.68, 7.43, 0.19], [5.69, 1.78, 6.67], [9.85, 1.42, 7.01], [7.68, 3.5, 3.14], [3.18, 4.61, 0.42], [9.46, 3.53, 8.64], [10.04, 4.79, 3.76], [10.73, 2.1, 4.43], [1.59, 0.17, 3.95], [2.91, 1.76, 11.0], [4.85, 11.02, 4.53], [0.61, 3.7, 6.84], [5.49, 4.89, 6.25], [7.77, 7.13, 8.34], [5.03, 8.05, 9.7], [2.79, 2.79, 8.52], [2.02, 10.0, 10.53], [4.21, 7.31, 7.15], [10.38, 8.78, 0.17], [5.42, 7.55, 4.67], [3.09, 8.72, 3.63], [3.34, 10.97, 1.93], [8.11, 6.28, 4.18], [8.88, 9.65, 2.63], [9.11, 0.4, 9.66], [2.84, 6.06, 9.04]], "Sr": [[3.41, 9.72, 6.15], [7.52, 8.7, 4.53], [8.25, 4.73, 1.11], [4.89, 3.23, 10.08], [7.22, 9.88, 0.87], [2.35, 2.18, 2.22], [0.39, 10.89, 8.58], [7.42, 4.86, 7.79], [8.81, 1.23, 2.94], [1.56, 6.35, 6.93], [1.67, 6.75, 2.78]]}}, "density": {"method": "The volume that VASP's r²SCAN+rVV10 gave after the learned potential's quench.", "known_error": "It was 4% from the measured density (root mean square) in 45 oxide glasses and dense films.", "g_per_cm3": 3.37}, "thermal_conductivity": {"method": "Calculated by the harmonic theory of Allen and Feldman, in r²SCAN+rVV10 without spin, by our plane-wave PAW DFT code. That relaxed the cell's atoms again at its volume, to 0.003 eV/Å, and found its force constants by perturbation theory, at 500 eV and Γ. They were interpolated to 4×4×4 wavevectors, with the long-ranged forces of the Born charges. A mode's diffusivity sums its couplings to the others by the heat flux, and we gave that sum's delta function a Gaussian's standard deviation of 1.2 meV, which is four spacings of the lower half of the modes. The modes have Bose–Einstein statistics, and the structure is frozen at every temperature. Anharmonicity, the long free paths of sound waves, any electrons' heat and a film's interfaces are left out.", "known_error": "It usually reads low, and it failed its check on films. For about 55 bulk oxide glasses at room temperature, it gave a median 0.8 of the measured value, and 0.65 to 1.1 for eight in ten. About a quarter of those were measured as diffusivities, which we multiplied by our own heat capacities. For 19 oxide and nitride films the median was 0.8 too, but that range was 0.5 to 1.6, and it predicted the changes between one laboratory's films no better than assuming none. In–Zn and In–Ga–Zn oxides read 0.45 to 0.75, and no oxide of Hf or Zr could be checked. Other temperatures are nearly unchecked, and the cold values can be much lower still, as Si₃N₄'s was at 100 K.", "at_300_k_w_per_m_k": 0.972, "along_x_y_and_z_at_300_k_w_per_m_k": [0.907, 1.08, 0.931], "by_temperature_w_per_m_k": {"100 K": 0.459, "150 K": 0.658, "200 K": 0.799, "250 K": 0.9, "300 K": 0.972, "400 K": 1.07, "500 K": 1.12, "600 K": 1.15}}, "dielectric_response": {"method": "Perturbation theory in r²SCAN+rVV10 by our DFT code, on a shifted 2×2×2 mesh, with the ions' part from the harmonic modes at Γ. One soft mode can dominate that part in a cell.", "known_error": "These weren't themselves checked against measurements. In 356 oxide cells both constants were a median 2% above those of a method in VASP, whose static constant erred by about 25% against measured oxides. That one was 1.6 to 1.8 times too high for five of nine films with much La or Zr, and only 0.4 to 0.6 of the four highest measured constants, those of Nb₂O₅, SrTa₂O₆, LaLuO₃ and a bismuth borate.", "electronic_dielectric_constant": 2.76, "static_dielectric_constant": 9.82, "mean_born_charges_e": {"Al": 2.56, "O": -1.84, "Sr": 2.42}}, "run_times": ["r²SCAN+rVV10 relaxation, perturbation theory with a field and Allen–Feldman sums in our DFT code (102 atoms): 583 s on 16 vCPUs (AMD EPYC)."]}